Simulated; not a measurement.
{"formula": "GaAl3P4", "space_group": "P-43m", "property": "a dopant's or impurity's charge states, levels and formation energy", "of": {"defect": "Cu on Al's site"}, "series": ["Guests on Al's site in GaAl3P4 (P-43m)", "Cu on Al's site in different crystals"], "results": {"r²SCAN": {"method": {"name": "r²SCAN supercell at one k-point, searched from several starting structures in PBEsol, corrected for its size, and set against HSE06's band edges, with the energies of the states that are stable or nearly so from a larger supercell of 96 atoms", "program": "VASP 6.6.1 for the supercells and the alignment of the band edges, and our DFT code for the host's permittivities, gap in HSE06 and competing phases, with our own scripts for the search, the relaxations and the size correction", "known_error": "As it's run here, against 45 measured levels of 3d metals on a site (19 in Si or Ge), this method was 0.21 eV off on average, or 17% of the gap (101% at worst), and mostly too high, where guessing mid-gap is 24% off. Any that it didn't find in the gap (8) count as at its edge. That missed our pass mark, since it often mistook the change from one guest to another. As it's run here, 30 levels of 3d metals were 0.19 eV from measured ones on average, or 22% of their mean depth, and mostly too high. Any that it didn't find in the gap (1) count as at its edge. The tests of the method as it's run here weren't blind: the calculation, and our rules for which values count, were refined after results on those cases had been seen, though nothing was fitted to them. With earlier builds and no larger supercell, a blind test passed our mark on 28 levels of Ti to Cu, nearly all in tetrahedral semiconductors, whose depths were 0.18 eV from measured ones on average (21% of the mean depth), though both in gaps of over 3.5 eV were 0.8 eV too high. Localised holes have come out as much as 0.8 eV too deep, which for Zn in Ga₂O₃ was 108% of the measured depth. Formation energies were checked only for 8 interstitial 3d metals in Si, and were 0.43 eV (16%) from measured ones on average, and mostly too low.", "formation_energies": "They are VASP's, all lowered by 0.01 eV, which is our DFT code's difference from it on single points at a charge of −2, each with its own elements. That is because VASP's PAW files here are lighter."}, "values": {"host_band_gap_in_HSE06_eV": 2.31, "stable_charges": [1, 0, -1, -2], "transition_levels": [{"charges": "+1/0", "above_valence_band_eV": 0.19, "below_conduction_band_eV": 2.11}, {"charges": "0/-1", "above_valence_band_eV": null, "below_conduction_band_eV": null}, {"charges": "-1/-2", "rests_on": "the carrier's orbital in the distorted cell without it, which avoids self-interaction", "above_valence_band_eV": 1.41, "below_conduction_band_eV": 0.9, "kind": "hole localised at the defect"}], "formation_energy_with_fermi_level_at_valence_band_top_eV": {"+2": 2.38, "+1": 1.63, "0": 1.82, "-1": 2.58, "-2": 3.99}, "formation_energy_with_fermi_level_in_mid_gap_eV": 1.43, "growth_for_these_energies": {"favours_the_defect": "most", "chemical_potentials_from_elements_at_0_K_eV": {"Cu": -0.08, "Al": -1.28}, "in_equilibrium_with": ["solid Cu₂P from Alexandria", "solid CuP₂ from the Materials Project", "solid AlP from the Materials Project"]}, "unpaired_electrons": {"+1": 3, "0": null, "-1": 1, "-2": 0}, "capture_of_a_carrier": {"charge_before": -1, "captures": "electron", "zero_phonon_line_eV": 0.9, "relaxation_energy_eV": 0.17, "mean_phonon_energy_meV": 34, "huang_rhys_factor": 5.1, "classical_barrier_to_nonradiative_capture_eV": 0.77, "emission_peak_if_radiative_eV": 0.73, "emission_width_at_300_K_eV": 0.24}}, "bader_charges": {"method": "Bader's partition of r²SCAN's density in our DFT code, on VASP's structures and spins, in units of e. They are usually much smaller than formal charges.", "by_the_cell's_charge": {"+1": {"guest": 0.4, "atom_that_it_replaces": 2.21, "nearest_neighbours": [{"element": "P", "count": 4, "mean_charge": -1.35, "in_the_perfect_crystal": -1.89}]}, "0": {"guest": 0.39, "atom_that_it_replaces": 2.21, "nearest_neighbours": [{"element": "P", "count": 4, "mean_charge": -1.45, "in_the_perfect_crystal": -1.89}]}, "−2": {"guest": 0.27, "atom_that_it_replaces": 2.21, "nearest_neighbours": [{"element": "P", "count": 4, "mean_charge": -1.63, "in_the_perfect_crystal": -1.89}]}}}, "second_code": {"method": "Our DFT code repeated the stable states in r²SCAN as single points on VASP's structures and spins, with its own PAW files and its own energies of the elements. It then searched each for a lower electronic state, with the spin free and the atoms held. The structures, the band edges, any change in a larger supercell and any hydrogen-like estimate are taken from the first calculation, so those aren't checked. For a localised carrier only the closed shell at its structure was repeated, since its energy is taken from that.", "levels_above_valence_band": {"(+1/0)": {"VASP_eV": 0.19, "dft_eV": 0.19, "difference_as_percent_of_the_gap": 0.0}, "(−1/−2)": {"VASP_eV": 1.41, "dft_eV": 1.4, "difference_as_percent_of_the_gap": -0.4}}, "formation_energy_from_the_elements_in_mid_gap": {"VASP_eV": 2.64, "dft_eV": 2.63, "difference_as_percent": -0.5}, "search_by_charge": {"+1": "It found no state more than 0.05 eV lower.", "0": "It found no state more than 0.05 eV lower.", "−2": "It found no state more than 0.05 eV lower."}}}, "HSE06": {"method": {"name": "HSE06 supercell at one k-point, with the atoms relaxed from where r²SCAN left them after a search in PBEsol, and also from where the other hybrid did, and corrected for its size, with r²SCAN's changes of energy in a larger supercell of 96 atoms", "program": "Our DFT code, after the semilocal runs in VASP 6.6.1, with our own scripts for the search, the relaxations and the size correction", "known_error": "As it's run here, against 45 measured levels of 3d metals on a site (19 in Si or Ge), this method was 0.18 eV off on average, or 16% of the gap (101% at worst), where guessing mid-gap is 24% off. Any that it didn't find in the gap (7) count as at its edge. That missed our pass mark, since it often mistook the change from one guest to another. As it's run here, 30 levels of 3d metals were 0.18 eV from measured ones on average, or 21% of their mean depth. Any that it didn't find in the gap (5) count as at its edge. The tests of the method as it's run here weren't blind: the calculation, and our rules for which values count, were refined after results on those cases had been seen, though nothing was fitted to them. It usually binds a localised hole less deeply than the study in r²SCAN does."}, "values": {"host_band_gap_eV": 2.31, "stable_charges": [1, 0, -1, -2], "transition_levels": [{"charges": "+1/0", "above_valence_band_eV": 0.05, "below_conduction_band_eV": 2.25}, {"charges": "0/-1", "above_valence_band_eV": 0.67, "below_conduction_band_eV": 1.63}, {"charges": "-1/-2", "above_valence_band_eV": 1.22, "below_conduction_band_eV": 1.09}], "capture_of_a_carrier": {"charge_before": -1, "captures": "electron", "zero_phonon_line_eV": 1.09, "relaxation_energy_eV": 0.2, "mean_phonon_energy_meV": 34, "huang_rhys_factor": 5.8, "classical_barrier_to_nonradiative_capture_eV": 0.99, "emission_peak_if_radiative_eV": 0.89, "emission_width_at_300_K_eV": 0.25}}}, "DD-RSH-CAM": {"method": {"name": "DD-RSH-CAM supercell at one k-point, with the atoms relaxed from where r²SCAN left them after a search in PBEsol, and also from where the other hybrid did, and corrected for its size, with r²SCAN's changes of energy in a larger supercell of 96 atoms", "program": "Our DFT code, after the semilocal runs in VASP 6.6.1, with our own scripts for the search, the relaxations and the size correction", "known_error": "As it's run here, against 42 measured levels of 3d metals on a site (19 in Si or Ge), this method was 0.23 eV off on average, or 19% of the gap (89% at worst), where guessing mid-gap is 24% off. Any that it didn't find in the gap (7) count as at its edge. That missed our pass mark, since it often mistook the change from one guest to another. It gave no value for 3 more. As it's run here, 27 levels of 3d metals were 0.44 eV from measured ones on average, or 51% of their mean depth. We count that as a miss. Any that it didn't find in the gap (7) count as at its edge. It gave no value for 3 more, which may be the harder ones. The tests of the method as it's run here weren't blind: the calculation, and our rules for which values count, were refined after results on those cases had been seen, though nothing was fitted to them. Localised holes have come out over 1 eV too deep, which for Li in MgO is over 150% of the measured depth."}, "values": {"host_band_gap_eV": 2.46, "stable_charges": [0, -1, -2], "transition_levels": [{"charges": "0/-1", "above_valence_band_eV": 0.46, "below_conduction_band_eV": 2.0}, {"charges": "-1/-2", "above_valence_band_eV": 1.84, "below_conduction_band_eV": 0.62}], "capture_of_a_carrier": {"charge_before": -1, "captures": "electron", "zero_phonon_line_eV": 0.62, "relaxation_energy_eV": 0.17, "mean_phonon_energy_meV": 33, "huang_rhys_factor": 5.0, "classical_barrier_to_nonradiative_capture_eV": 0.31, "emission_peak_if_radiative_eV": 0.45, "emission_width_at_300_K_eV": 0.23}}}}, "agreement": "The functionals r²SCAN, HSE06 and DD-RSH-CAM agree that this defect can turn negative (an acceptor level), but not on whether it can also turn positive (a donor level): in r²SCAN and HSE06 it is stable at a charge of +1, 0, −1 and −2; in DD-RSH-CAM at 0, −1 and −2. A level counts here however deep it is, and needn't dope the crystal. Of the levels that can be compared, (−1/−2) differs most: r²SCAN, HSE06 and DD-RSH-CAM put it 61%, 53% and 75% of the way up their gaps, and differ by 22% of the gap. Levels that aren't settled in r²SCAN are left out of this comparison, and may differ more. These results aren't independent: the hybrids start from r²SCAN's structures and spins, or from each other's, and try no other charge, and r²SCAN takes HSE06's band edges.", "formation_energy_from_the_elements_in_mid_gap": {"about": "The guest comes from its element at 0 K, and any atom that it replaces returns to its own, so no compound limits their chemical potentials. The Fermi level is in the middle of HSE06's gap, and each method has its own lowest charge there. The elements have r²SCAN's structures and magnetic orders in each method, but for weak moments and moves worth under 0.05 eV, and any change that r²SCAN found in a larger supercell is added in each. Unless it's noted otherwise, the r²SCAN and rev-vdW-DF2 values are VASP's, shifted by our DFT code's difference from it on single points in r²SCAN. The HSE06 value comes from the same code and supercells as its levels, with no dispersion forces. The rev-vdW-DF2 value comes from single points in VASP on r²SCAN's structures and spins, at each charge within 0.5 eV of the lowest in r²SCAN. HSE06's and rev-vdW-DF2's formation energies haven't been checked against measurements.", "r²SCAN": {"program": "VASP, shifted towards our DFT code", "charge": -1, "energy_eV": 2.63}, "HSE06": {"program": "our DFT code", "charge": -1, "energy_eV": 2.76, "by_charge_with_fermi_level_at_valence_band_top_eV": {"+1": 3.19, "0": 3.24, "−1": 3.92, "−2": 5.14}}, "rev-vdW-DF2": {"no_value": "In r²SCAN the state in mid-gap has a localised carrier that this functional isn't expected to hold, so it wasn't run."}, "agreement": {"on_the_sign": "they agree", "spread_eV": 0.13, "spread_as_percent_of_the_mean_size": 5}}, "explaining_quantities": {"about": "These are for the first supercell, and the charges that came out stable, except those whose energy is only an estimate. Each functional relaxes from the last one's structure, and stops once it's predicted to gain under 8 meV more (16 in r²SCAN, after its first step), so distances may be a few hundredths of an Å off its own minimum, or still the last one's. One k-point can split bonds that should be equal, by as much as 6% for a soft centre in a narrow gap, and so a splitting of that size doesn't show a real distortion. A guest's move off its site may be false too. Orbitals are Kohn–Sham ones at the supercell's one k-point, which misses the band edges, and count from that functional's own valence-band top with no correction for the cell's charge, so they aren't transition levels. The nearest atoms needn't all be bonded.", "host_band_edges_on_r²SCAN's_structure_with_the_mean_potentials_aligned": {"r²SCAN": {"valence_band_top_eV": 0.0, "conduction_band_bottom_eV": 1.94}, "HSE06": {"valence_band_top_eV": -0.29, "conduction_band_bottom_eV": 2.02}}, "host_static_permittivity_in_r²SCAN_principal_values": [10.0, 10.0, 10.0], "r²SCAN": {"moments_and_shares": "within VASP's atomic spheres", "nearest_atoms_of_the_replaced_atom_Å": {"P": [2.37, 2.37, 2.37, 2.37]}, "by_charge": {"+1": {"nearest_atoms_Å": {"P": [2.32, 2.32, 2.32, 2.32]}, "guest_off_its_site_Å": 0.01, "largest_move_of_a_host_atom_Å": 0.06, "the_cell's_moment_μB": 3, "moment_on_the_guest_μB": 0.49, "highest_filled_orbital": {"eV": -0.38, "percent_on_the_guest": 15}, "lowest_empty_orbital": {"eV": -0.01, "percent_on_the_guest": 32}}, "0": {"is_settled": false, "nearest_atoms_Å": {"P": [2.29, 2.3, 2.33, 2.34]}, "guest_off_its_site_Å": 0.07, "largest_move_of_a_host_atom_Å": 0.09, "the_cell's_moment_μB": 2, "moment_on_the_guest_μB": 0.41, "highest_filled_orbital": {"eV": -0.08, "percent_on_the_guest": 32}, "lowest_empty_orbital": {"eV": 0.3, "percent_on_the_guest": 36}}, "-1": {"nearest_atoms_Å": {"P": [2.31, 2.31, 2.32, 2.32]}, "guest_off_its_site_Å": 0.01, "largest_move_of_a_host_atom_Å": 0.09, "percent_of_the_trapped_carrier_on_the_guest": 56}, "-2": {"nearest_atoms_Å": {"P": [2.29, 2.29, 2.29, 2.3]}, "guest_off_its_site_Å": 0.01, "largest_move_of_a_host_atom_Å": 0.08, "the_cell's_moment_μB": 0, "highest_filled_orbital": {"eV": 0.67, "percent_on_the_guest": 55}, "lowest_empty_orbital": {"eV": 2.51, "percent_on_the_guest": 3}}}}, "HSE06": {"moments_and_shares": "Hirshfeld's and Voronoi's, in our DFT code", "nearest_atoms_of_the_replaced_atom_Å": {"P": [2.37, 2.37, 2.37, 2.37]}, "by_charge": {"+1": {"nearest_atoms_Å": {"P": [2.34, 2.34, 2.34, 2.34]}, "guest_off_its_site_Å": 0.01, "largest_move_of_a_host_atom_Å": 0.04, "the_cell's_moment_μB": 3, "moment_on_the_guest_μB": 0.57, "highest_filled_orbital": {"eV": -0.47, "percent_on_the_guest": 5}, "lowest_empty_orbital": {"eV": 0.4, "percent_on_the_guest": 19}}, "0": {"nearest_atoms_Å": {"P": [2.3, 2.31, 2.35, 2.36]}, "guest_off_its_site_Å": 0.08, "largest_move_of_a_host_atom_Å": 0.09, "the_cell's_moment_μB": 2, "moment_on_the_guest_μB": 0.48, "highest_filled_orbital": {"eV": -0.17, "percent_on_the_guest": 14}, "lowest_empty_orbital": {"eV": 0.72, "percent_on_the_guest": 22}}, "-1": {"nearest_atoms_Å": {"P": [2.32, 2.32, 2.32, 2.32]}, "guest_off_its_site_Å": 0.01, "largest_move_of_a_host_atom_Å": 0.1, "the_cell's_moment_μB": 1, "moment_on_the_guest_μB": 0.37, "highest_filled_orbital": {"eV": 0.08, "percent_on_the_guest": 16}, "lowest_empty_orbital": {"eV": 1.12, "percent_on_the_guest": 34}}, "-2": {"nearest_atoms_Å": {"P": [2.31, 2.31, 2.31, 2.31]}, "guest_off_its_site_Å": 0.01, "largest_move_of_a_host_atom_Å": 0.08, "the_cell's_moment_μB": 0, "highest_filled_orbital": {"eV": 0.46, "percent_on_the_guest": 27}, "lowest_empty_orbital": {"eV": 2.9, "percent_on_the_guest": 1}}}}, "DD-RSH-CAM": {"moments_and_shares": "Hirshfeld's and Voronoi's, in our DFT code", "nearest_atoms_of_the_replaced_atom_Å": {"P": [2.37, 2.37, 2.37, 2.37]}, "by_charge": {"0": {"nearest_atoms_Å": {"P": [2.34, 2.36, 2.38, 2.56]}, "guest_off_its_site_Å": 0.11, "largest_move_of_a_host_atom_Å": 0.1, "the_cell's_moment_μB": 2, "moment_on_the_guest_μB": 0.91, "highest_filled_orbital": {"eV": -0.39, "percent_on_the_guest": 6}, "lowest_empty_orbital": {"eV": 0.61, "percent_on_the_guest": 10}}, "-1": {"nearest_atoms_Å": {"P": [2.38, 2.38, 2.39, 2.39]}, "guest_off_its_site_Å": 0.01, "largest_move_of_a_host_atom_Å": 0.04, "the_cell's_moment_μB": 1, "moment_on_the_guest_μB": 0.86, "highest_filled_orbital": {"eV": -0.21, "percent_on_the_guest": 7}, "lowest_empty_orbital": {"eV": 2.98, "percent_on_the_guest": 27}}, "-2": {"nearest_atoms_Å": {"P": [2.34, 2.34, 2.34, 2.35]}, "guest_off_its_site_Å": 0.01, "largest_move_of_a_host_atom_Å": 0.07, "the_cell's_moment_μB": 0, "highest_filled_orbital": {"eV": 0.36, "percent_on_the_guest": 19}, "lowest_empty_orbital": {"eV": 3.07, "percent_on_the_guest": 1}}}}}, "structure": {"host": {"relaxed_in": "r²SCAN", "relaxed_by": "our DFT code", "cell": {"a": 5.473}, "sites": [["Ga", "1a", 0, 0, 0], ["Al", "3c", 0, 0.5, 0.5], ["P", "4e", 0.2502, 0.2502, 0.2502]], "starting_structure": "an ordered model of a disordered alloy, made by putting other elements into a structure from the Materials Project or the Crystallography Open Database and relaxing it with the learned potential PET-OMat"}, "defect_in_r²SCAN": {"supercell_vectors_Å": [[-5.473, -5.473, 5.473], [-5.473, 5.473, 5.473], [-5.473, 0.0, -10.945]], "the_16_nearest_atoms_from_the_guest_by_charge_Å": {"+1": [["P", 1.34, -1.33, -1.34], ["P", 1.34, 1.34, 1.33], ["P", -1.33, 1.34, -1.34], ["P", -1.34, -1.34, 1.34], ["Ga", 0.03, -2.72, 2.72], ["Al", -2.73, -2.72, -0.03], ["Al", 2.73, -2.72, 0.02], ["Ga", -0.03, -2.72, -2.73], ["Ga", -0.02, 2.73, 2.73], ["Al", 2.73, -0.02, 2.72], ["Al", -2.73, 0.03, 2.73], ["Al", -2.73, 2.73, 0.02], ["Al", -2.73, -0.02, -2.73], ["Al", 2.73, 2.74, -0.03], ["Ga", 0.02, 2.73, -2.74], ["Al", 2.73, 0.03, -2.74]], "0, not settled": [["P", 1.4, -1.23, -1.32], ["P", -1.4, -1.22, 1.36], ["P", -1.37, 1.39, -1.28], ["P", 1.35, 1.38, 1.31], ["Ga", 0.0, -2.62, -2.68], ["Ga", 0.0, -2.62, 2.7], ["Al", -2.74, -2.64, 0.03], ["Al", 2.75, -2.64, 0.0], ["Al", -2.74, 0.06, -2.69], ["Ga", 0.0, 2.76, -2.68], ["Al", 2.74, 0.06, 2.72], ["Ga", 0.0, 2.76, 2.71], ["Al", 2.76, 0.07, -2.73], ["Al", -2.76, 0.08, 2.76], ["Al", 2.74, 2.79, -0.01], ["Al", -2.74, 2.8, 0.03]], "-1": [["P", -1.36, 1.29, -1.36], ["P", 1.37, -1.29, -1.35], ["P", -1.36, -1.28, 1.37], ["P", 1.36, 1.28, 1.37], ["Ga", -0.02, 2.68, -2.7], ["Al", 2.7, 2.68, 0.03], ["Al", -2.71, -2.68, 0.03], ["Al", -2.7, 2.69, -0.02], ["Ga", 0.03, -2.69, -2.71], ["Ga", 0.02, 2.68, 2.71], ["Al", 2.71, -2.69, -0.02], ["Ga", -0.03, -2.69, 2.72], ["Al", -2.74, 0.02, -2.74], ["Al", 2.75, -0.02, -2.74], ["Al", 2.74, 0.01, 2.76], ["Al", -2.75, -0.02, 2.75]], "-2": [["P", 1.33, -1.32, -1.32], ["P", -1.32, -1.32, 1.33], ["P", -1.32, 1.33, -1.32], ["P", 1.33, 1.33, 1.33], ["Al", -2.69, 0.05, -2.7], ["Ga", -0.03, 2.7, -2.7], ["Ga", 0.04, 2.7, 2.7], ["Al", -2.69, 2.71, -0.03], ["Al", 2.7, 0.05, 2.71], ["Al", -2.7, -2.71, 0.05], ["Al", 2.7, 2.71, 0.04], ["Al", 2.7, -2.71, -0.05], ["Al", 2.71, -0.04, -2.7], ["Al", -2.7, -0.04, 2.71], ["Ga", 0.06, -2.71, -2.71], ["Ga", -0.06, -2.71, 2.71]]}}}, "notes": {"on all the methods": ["Charges from +4 to −4 were calculated, in a supercell of 48 atoms whose images lie 9.5 Å apart. There, at one mean-value k-point, away from Γ, VASP relaxed 53 defect structures with PBEsol, and then, with r²SCAN, the best at each charge that the defect held. A relaxation stops, often at its first step in the second functional, once it is predicted to gain under 4 meV more in the first or 8 meV in the second (16 after its first step), and that gain is counted. One that runs out of steps may have up to 50 meV left. The size correction (after Kumagai and Oba) uses a static permittivity of 10.0. Of the structures in PBEsol, 16 began from random distortions, at charges of +1, 0, −1 and −2. Where PBEsol left other forms near the best there, the lowest few were relaxed in r²SCAN too. Last, one in PBEsol began from the best structure of a nearby charge. That stage found no clearly lower state that is counted.", "Only the nearest neighbours are listed, so longer bonds may be left out.", "Every value leaves out spin–orbit coupling, which in r²SCAN narrows the host's gap by 0.02 eV (1%).", "The host was relaxed with its symmetry kept. On a coarser k-mesh that both codes took, VASP's gap with the supercell's PAW files differs from our DFT code's in HSE06 by +0.003 eV (+0.1%), and in DD-RSH-CAM by +0.009 eV (+0.4%).", "DD-RSH-CAM's share of exact exchange comes from the electronic permittivity in r²SCAN, and wasn't made self-consistent. Fitted to the screening in the random-phase approximation on r²SCAN's bands, its inverse range is 1.24 Å⁻¹.", "The search can still miss a lower structure. In 91 settled defects of a random sample, twelve further random starting structures at each charge that they held lowered the least energy at some Fermi level by over 0.1 eV in 11, in r²SCAN's first supercell. The median of those falls was 0.4 eV (17% of the gap), and the largest 1.9 eV. Counting unstable charges too, 27 of 424 states fell by over 0.1 eV. This record's values include no such further random structures.", "To scale any error here, 0.1 eV is 4.3% of this crystal's gap in HSE06. The tests and other runs of ours that the methods' notes cite mostly used earlier builds of the programs."], "on r²SCAN": ["Aligned by the mean electrostatic potential, HSE06's valence-band top lies 0.29 eV below r²SCAN's, and its conduction-band bottom 0.08 eV above r²SCAN's, whose gap is 1.94 eV with the supercell's settings. Unless it is said below, a deep level stays put while those edges move, so its depth changes by that edge's shift.", "With r²SCAN, VASP also relaxed the states that are stable or nearly so in a larger supercell, of 96 atoms whose images lie 13.4 Å apart, and corrected them likewise. That changed their energies by −0.29 eV at +1, −0.19 eV at 0, −0.05 eV at −1, −0.03 eV at −1 with the hole trapped and −0.04 eV at −2. The results include those changes, while the structures and the relaxation that follows a capture are the first cell's. Any other charge takes the change of the nearest one that was repeated without a trapped carrier. Counting from the valence-band top, the first cell alone gave (+1/0) at 0.10 eV; (0/−1) unsettled at 0.60 eV; (−1/−2) at 1.42 eV.", "The level (0/−1) isn't settled, since if the localised hole comes out too deep, it comes out too near the valence band. The crossing (0/−2) doesn't depend on that, and lies 1.08 eV above the valence-band top. At the level (−1/−2) the hole is localised on a single Cu (one with 4 P neighbours). Its energy is taken from the orbital that it empties, in the distorted cell with that orbital filled, since r²SCAN would spread it out, and moves with the valence-band top from r²SCAN to HSE06.", "At a charge of −2, it has 4 P at 2.29 Å, where Al had 4 P at 2.37 Å. At a charge of 0, with two unpaired electrons and 48% of the atoms' spin on one Cu and one P, it has 4 P at 2.29 to 2.34 Å, where Al had 4 P at 2.37 Å. At a charge of +1, with three unpaired electrons and 51% of the atoms' spin on one Cu and two P, it has 4 P at 2.32 Å, where Al had 4 P at 2.37 Å. At a charge of −1 the defect has the localised hole. 56% of its orbital is on one Cu, with 14% in all on two P nearby. The Cu's 4 bonds to P, of 2.29 Å, lengthen by 0.02 Å.", "These energies put the crystal 3 meV per atom above its competing phases of other formulas, which is within the functional's error, so it is taken as level with them, which narrows the chemical potentials' range or fixes them.", "At a charge of −1 the defect can capture an electron from the conduction-band bottom, which frees 0.90 eV. The atoms then move, by 1.4 amu^½ Å in mass-weighted distance, and give 0.17 eV to phonons, so the emission peaks at 0.73 eV. Of that relaxation, 0.06 eV is the correction for the cell's size, mostly for the ions' polarisation beyond it. The motion and its forces are only those within the cell. By the forces that set off that motion, the phonons' mean energy is 34 meV, and so the Huang–Rhys factor is 5.1. That makes the band 0.18 eV wide at half its height in the cold, and 0.24 eV at 300 K. The two states' parabolas cross 0.77 eV up, which is the classical barrier to capture without light. Any error in HSE06's gap passes into these energies. Stiff modes rule the phonons' mean energy, so the Huang–Rhys factor is a lower bound. This isn't the light of a transition within Cu's own d or f shells, which wasn't calculated. In our tests of an earlier version of this method in GaN, emission peaks were 0.15 to 0.9 eV too low, or 4 to 26% of its gap.", "Where Cu has a partly filled d or f shell, its levels are less sure, since r²SCAN misplaces such a shell. The spin isn't settled, since in the first supercell, with no unpaired electrons the charge of 0 lies only about 0.09 eV higher than with two.", "These numbers aren't settled, and are only for information. Counted from the valence-band top, the runs put the level (0/−1) at 0.76 eV.", "With the Fermi level at the valence-band top, the formation energy is 4.50 eV at a charge of +4 and 3.04 eV at +3. By these runs those charges are never stable, and in a larger cell the defect may not keep them.", "With the Fermi level less than 0.31 eV below the conduction-band bottom its energy is below zero, so it would form until it had pushed the Fermi level back.", "At a charge of +2, where it isn't stable, the last carriers may be the band's own, which only so small a cell holds near the defect. The level (+1/0) lies inside r²SCAN's own valence band, and would leave the gap if it moved with that edge to HSE06's.", "The chemical potentials rest on energies at 0 K in r²SCAN, by our DFT code, of the elements, the host and any competing phases, each relaxed within its symmetry and searched for lower magnetic states in small cells. Those phases were picked from lists of known and predicted crystals by earlier calculations and learned potentials' estimates, so one may have been missed. Unmeasured cells that seem to be only the host with a little of the guest weren't counted.", "The potentials depend on a compound of which our lists have no measured structure. If it isn't really so stable, the defect would usually cost less."], "on HSE06": ["Our DFT code then relaxed the perfect cell and ten of the defect's structures in HSE06, on the same lattice. The perfect cell's atoms hardly moved. The valence-band top and the gap of 2.31 eV are HSE06's by our DFT code for the crystal's own cell, whose atoms were relaxed likewise, but on a k-mesh and with its symmetry kept. That hardly changed the gap.", "At each structure's end our DFT code searched for a lower electronic state, with the net spin free. The atoms were held in that search, so it can miss a state that is lower only once they have moved. At a charge of +4 the state that counts is that search's, with no net spin, and lies 0.18 eV below the state with no net spin from which the search began, which is part of its gain on relaxing.", "At a charge of 0 the defect was also relaxed from the structure and spin that it has in DD-RSH-CAM, which gave no clearly lower state that it holds tightly.", "With r²SCAN, VASP also relaxed the states that are stable or nearly so in a larger supercell, of 96 atoms whose images lie 13.4 Å apart, and corrected them likewise. That changed their energies by −0.29 eV at +1, −0.19 eV at 0, −0.03 eV at −1 and −0.04 eV at −2. HSE06 wasn't run in that cell, and its energies at those charges are given the same changes. Any other charge takes the change of the nearest one that was repeated without a trapped carrier. Where its own hole is spread and not trapped, that state takes the change of the one without it.", "As the Fermi level rises through the gap, the defect's charge goes from +1 to 0, then −1, then −2. (+1/0) lies 0.05 eV above the valence-band top and 2.25 eV below the conduction-band bottom. (0/−1) lies 0.67 eV above the valence-band top and 1.63 eV below the conduction-band bottom. (−1/−2) lies 1.22 eV above the valence-band top and 1.09 eV below the conduction-band bottom.", "Counting from the valence-band top, the study from r²SCAN's energies, in the same gap, has (+1/0) at 0.19 eV; (0/−1) unsettled at 0.76 eV; (−1/−2) at 1.41 eV. That study's energy at a charge of −1 isn't plain r²SCAN's, whose self-interaction tends to spread a carrier. The trapped hole's energy is taken from its orbital, as calculated in the same structure without that carrier.", "At a charge of −2, it has 4 P at 2.31 Å, where Al had 4 P at 2.37 Å. At a charge of −1, with one unpaired electron and 37% of the atoms' spin on one Cu, it has 4 P at 2.32 Å, where Al had 4 P at 2.37 Å. At a charge of 0, with two unpaired electrons and 53% of the atoms' spin on one Cu and two P, it has 4 P at 2.30 to 2.36 Å, where Al had 4 P at 2.37 Å. At a charge of +1, with three unpaired electrons and 67% of the atoms' spin on one Cu and four P, it has 4 P at 2.34 Å, where Al had 4 P at 2.37 Å.", "The defect's own relaxation in HSE06 gained 0.22 eV at +4, 0.06 eV at +3, 0.02 eV at +2, 0.01 eV at +1, 0.01 eV at 0, 0.00 eV at −1 and 0.01 eV at −2. With self-interaction taken out, the study in r²SCAN traps a hole 1.41 eV from the valence-band top, at a charge of −1. Methods can differ by half an eV or more on such a carrier, even on one structure.", "At a charge of −1 the defect can capture an electron from the conduction-band bottom, which frees 1.09 eV. The atoms then move, by 1.7 amu^½ Å in mass-weighted distance, and give 0.20 eV to phonons, so the emission peaks at 0.89 eV. Of that relaxation, 0.06 eV is the correction for the cell's size, mostly for the ions' polarisation beyond it. The motion and its forces are only those within the cell. By the forces that set off that motion, the phonons' mean energy is 34 meV, and so the Huang–Rhys factor is 5.8. That makes the band 0.19 eV wide at half its height in the cold, and 0.25 eV at 300 K. The two states' parabolas cross 0.99 eV up, which is the classical barrier to capture without light. Any error in HSE06's gap passes into these energies. Stiff modes rule the phonons' mean energy, so the Huang–Rhys factor is a lower bound. This isn't the light of a transition within Cu's own d or f shells, which wasn't calculated. This hybrid's light, as it's calculated here, wasn't checked against measurement.", "Where Cu has a partly filled d or f shell, its levels are less sure, since its starting structures and spins come from semilocal functionals, and a hybrid too can misplace such a shell.", "The level (+1/0) lies so near the valence-band top that the charge +1 may not be stable.", "The search can miss holes that are trapped on separate anions, and the hybrid was given a further start for them only where its notes say so, on one choice of atoms. So a state with several holes may lie lower than any here, by some tenths of an eV or more, which would move or add levels on the valence band's side."], "on DD-RSH-CAM": ["Our DFT code then relaxed the perfect cell and ten of the defect's structures in DD-RSH-CAM, on the same lattice. The perfect cell's atoms moved by up to 0.01 Å, which gained 0.01 eV, and the defect's structures were given the same moves beforehand. The valence-band top and the gap of 2.46 eV are DD-RSH-CAM's by our DFT code for the crystal's own cell, whose atoms were relaxed likewise, but on a k-mesh and with its symmetry kept. That widened the gap by 0.01 eV. DD-RSH-CAM's share of exact exchange falls from 100% at short range to 13% at long range, which is the inverse of the crystal's electronic permittivity, and is half way between at 0.4 Å.", "At each structure's end our DFT code searched for a lower electronic state, with the net spin free. The atoms were held in that search, so it can miss a state that is lower only once they have moved. At a charge of +4 it found a state 0.05 eV lower, with a net moment of 0.0 μB, which isn't counted, since a carrier is in a band or a wide orbital there, which gains too much by exchange with itself in so small a cell.", "At a charge of 0 the defect was also relaxed from the structure and spin that it has in HSE06, which gave no clearly lower state that it holds tightly.", "With r²SCAN, VASP also relaxed the states that are stable or nearly so in a larger supercell, of 96 atoms whose images lie 13.4 Å apart, and corrected them likewise. That changed their energies by −0.29 eV at +1, −0.19 eV at 0, −0.03 eV at −1 and −0.04 eV at −2. DD-RSH-CAM wasn't run in that cell, and its energies at those charges are given the same changes. Any other charge takes the change of the nearest one that was repeated without a trapped carrier. Where its own hole is spread and not trapped, that state takes the change of the one without it.", "As the Fermi level rises through the gap, the defect's charge goes from 0 to −1, then −2. (0/−1) lies 0.46 eV above the valence-band top and 2.00 eV below the conduction-band bottom. (−1/−2) lies 1.84 eV above the valence-band top and 0.62 eV below the conduction-band bottom. No positive state was found to be stable in the gap (though the crossing (+1/0) lies only 0.11 eV inside the valence band).", "Counting from the valence-band top, the study from r²SCAN's energies, in HSE06's gap of 2.3 eV, has (+1/0) at 0.19 eV; (0/−1) unsettled at 0.76 eV; (−1/−2) at 1.41 eV. That puts (+1/0) 2.11 eV and (−1/−2) 0.90 eV below HSE06's conduction-band bottom. That study's energy at a charge of −1 isn't plain r²SCAN's, whose self-interaction tends to spread a carrier. The trapped hole's energy is taken from its orbital, as calculated in the same structure without that carrier.", "At a charge of −2, it has 4 P at 2.34 Å, where Al had 4 P at 2.37 Å. At a charge of −1, with one unpaired electron and 86% of the atoms' spin on one Cu, it has 4 P at 2.38 Å, where Al had 4 P at 2.37 Å. At a charge of 0, with two unpaired electrons and 66% of the atoms' spin on one Cu and one P, it has 4 P at 2.34 to 2.56 Å, where Al had 4 P at 2.37 Å.", "The defect's own relaxation in DD-RSH-CAM gained 0.09 eV at +4, 0.08 eV at +3, 0.07 eV at +2, 0.05 eV at +1, 0.19 eV at 0, 0.12 eV at −1 and 0.04 eV at −2. With self-interaction taken out, the study in r²SCAN traps a hole 1.41 eV from the valence-band top, at a charge of −1. Methods can differ by half an eV or more on such a carrier, even on one structure.", "At a charge of −1 the defect can capture an electron from the conduction-band bottom, which frees 0.62 eV. The atoms then move, by 1.2 amu^½ Å in mass-weighted distance, and give 0.17 eV to phonons, so the emission peaks at 0.45 eV. Of that relaxation, 0.05 eV is the correction for the cell's size, mostly for the ions' polarisation beyond it. The motion and its forces are only those within the cell. By the forces that set off that motion, the phonons' mean energy is 33 meV, and so the Huang–Rhys factor is 5.0. That makes the band 0.18 eV wide at half its height in the cold, and 0.23 eV at 300 K. The two states' parabolas cross 0.31 eV up, which is the classical barrier to capture without light. Any error in DD-RSH-CAM's gap passes into these energies. Stiff modes rule the phonons' mean energy, so the Huang–Rhys factor is a lower bound. This isn't the light of a transition within Cu's own d or f shells, which wasn't calculated. This hybrid's light, as it's calculated here, wasn't checked against measurement.", "Where Cu has a partly filled d or f shell, its levels are less sure, since its starting structures and spins come from semilocal functionals, and a hybrid too can misplace such a shell.", "The search can miss holes that are trapped on separate anions, and the hybrid was given a further start for them only where its notes say so, on one choice of atoms. So a state with several holes may lie lower than any here, by some tenths of an eV or more, which would move or add levels on the valence band's side."]}, "run_times": ["HSE06 single point, with a search for lower states, in our DFT code, 2 runs (48 atoms): 55 to 78 s each on 8 vCPUs (AMD EPYC, Intel Xeon).", "HSE06 relaxation, with a search for lower states, in our DFT code, 12 runs (48 atoms): 37 to 823 s each on 8 vCPUs (AMD EPYC, Intel Xeon).", "HSE06 band edges of the host in our DFT code, 2 runs (8 atoms): 6 to 11 s each on 16 vCPUs (AMD EPYC, Intel Xeon).", "HSE06 relaxation of the host's own cell in our DFT code (8 atoms): 13 s on 8 vCPUs (AMD EPYC).", "DD-RSH-CAM single point, with a search for lower states, in our DFT code, 2 runs (48 atoms): 105 to 111 s each on 8 vCPUs (AMD EPYC, Intel Xeon).", "DD-RSH-CAM relaxation, with a search for lower states, in our DFT code, 11 runs (48 atoms): 64 to 1,930 s each on 8 vCPUs (AMD EPYC, Intel Xeon).", "DD-RSH-CAM band edges of the host in our DFT code, 2 runs (8 atoms): 10 to 30 s each on 16 vCPUs (AMD EPYC, Intel Xeon).", "DD-RSH-CAM relaxation of the host's own cell in our DFT code (8 atoms): 17 s on 8 vCPUs (AMD EPYC).", "HSE06 single point of a reference in our DFT code, 2 runs (1 atoms): 7 to 14 s each on 8 vCPUs (AMD EPYC).", "r²SCAN single point, with a search for lower states, in our DFT code, 5 runs (48 atoms): 23 to 126 s each on 8 vCPUs (AMD EPYC, Intel Xeon).", "r²SCAN single point of a reference in our DFT code, 2 runs (1 atoms): 3 to 4 s each on 8 vCPUs (AMD EPYC)."]}